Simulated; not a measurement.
{"formula": "HfPtZn2", "space_group": "Cmcm", "property": "electric field gradients and quadrupole couplings", "method": {"name": "r²SCAN", "program": "dft", "known_error": "These runs use's own PAW data, which differ from the ground state's."}, "notes": ["The gradients are for atoms at rest. Vzz is the tensor's principal value of largest size. A coupling is the size of eQVzz/h, for the isotope's tabulated quadrupole moment Q (Stone, IAEA, INDC(NDS)-0833, 2021).", "Spin–orbit coupling is left out, which can move the gradients at and beside Hf and Pt. In our tests it moved some heavy elements' by next to nothing, and Bi's in Bi₂Se₃ by over half.", "We haven't compared a gradient at Pt with measurement, so the known error doesn't cover it."], "caution": "Some of these results are doubtful; see the notes after them.", "structure": {"cell": {"a": 5.569, "b": 11.038, "c": 4.213}, "sites": [["Hf", "4c", 0, 0.2084, 0.25], ["Pt", "4c", 0, 0.6404, 0.25], ["Zn", "8g", 0.234, 0.9377, 0.25]], "relaxed_in": "r²SCAN", "starting_structure": "a calculated one from the Open Quantum Materials Database"}, "values": {"sites": {"Hf": {"Vzz_1e21_V_per_m2": -10.5, "asymmetry": 0.83, "isotope": "177Hf", "quadrupole_coupling_size_MHz": 854, "highest_NQR_line_MHz": 169}, "Pt": {"Vzz_1e21_V_per_m2": -25.2, "asymmetry": 0.62, "Vzz_axis": "along a"}, "Zn": {"Vzz_1e21_V_per_m2": 1.43, "asymmetry": 0.44, "isotope": "67Zn", "quadrupole_coupling_size_MHz": 4.21, "highest_NQR_line_MHz": 1.22}}}, "ground_state": {"method": "r²SCAN", "program": "dft", "energy_above_hull_meV_per_atom": 18, "magnetic_order": "none"}, "notes_on_the_results": {"notes": ["By Löwdin's projections in the DFT code, Pt's d orbitals hold 9.03 electrons, and dxy + dx²−y² − (dxz + dyz)/2 − dz² is +0.05, with z along the axis of Vzz. These counts move charge from anions to cations, so they compare only between sites with like neighbours, and to about 0.03 electron. A positive imbalance makes Vzz more positive, but uneven p orbitals, which aren't counted, often outweigh it.", "The gradient at Pt is what is left of large parts that cancel.", "At Hf and Zn, a coarser mesh of k-points may change the gradient by up to a quarter, or by 0.04 × 10²¹ V/m² where it is small.", "Where the asymmetry is near 1, Vzz's sign and axis say little."]}, "run_times": {"this_property": ["r²SCAN single point with electric field gradients (8 atoms, 3,072 k-points): 2.1 min on 4 vCPUs (Intel Xeon).", "r²SCAN single point with electric field gradients on a coarser k-mesh as a check (8 atoms, 1,408 k-points): 29 s on 4 vCPUs (Intel Xeon).", "r²SCAN single point (8 atoms, 720 k-points): 39 s on 4 vCPUs (AMD EPYC).", "Together these used 13 vCPU-minutes."]}}